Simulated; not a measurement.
{"formula": "CaLa4Si3O13", "space_group": "P6_3", "property": "dielectric response", "method": {"name": "r²SCAN perturbation theory, at 0 K", "program": "dft", "known_error": "In our tests against measurements, in r²SCAN, electronic permittivities of main-group and closed-shell compounds were typically 4% too high (65 crystals), and static ones under 20 were 4% off (85, mostly measured at room temperature)."}, "notes": ["The indices and the reflectance, at normal incidence, hold well below the gap and above the vibrations, and the polarisability is by Clausius and Mossotti's relation. A single permittivity is a mean over directions, and the single index and the reflectance follow from the mean electronic permittivity. The principal indices are listed lowest first, and the birefringence is their spread.", "Tensors have x along a and y in the plane of a and b, and a Born tensor is that of the atom at its site's listed position, with a row for each direction of the field. An element's sites are numbered in the structure's order.", "The listed frequencies are harmonic, at Γ and transverse, with each degenerate set given once. Stability away from Γ wasn't calculated.", "The static permittivity is for a cell that keeps its shape, so it leaves out any part from a piezoelectric strain.", "The remaining notes are on the crystal's structure and ground state.", "The gap in r²SCAN is typically 20 to 30% too narrow, by our tests."], "structure": {"cell": {"a": 9.653, "c": 7.143}, "sites": [["Ca", "2b", "1/3", "2/3", 0.0074], ["La", "2b", "1/3", "2/3", 0.5063], ["La", "6c", 0.0141, 0.769, 0.2539], ["Si", "6c", 0.0301, 0.6268, 0.7524], ["O", "2a", 0, 0, 0.212], ["O", "6c", 0.0713, 0.7541, 0.9237], ["O", "6c", 0.1023, 0.7379, 0.5648], ["O", "6c", 0.1285, 0.5314, 0.7724], ["O", "6c", 0.1619, 0.4906, 0.2421]], "relaxed_in": "r²SCAN", "starting_structure": "a calculated one from the Materials Project"}, "values": {"static_permittivity": 17.2, "electronic_permittivity": 3.54, "ionic_permittivity": 13.7, "refractive_index": 1.88, "principal_refractive_indices": [1.867, 1.887, 1.887], "birefringence": 0.021, "reflectance_below_the_gap": 0.093, "electronic_polarisability_Å3_per_formula_unit": 31.5, "static_permittivity_tensor": [[19.0, 0, 0], [0, 19.0, 0], [0, 0, 13.7]], "electronic_permittivity_tensor": [[3.56, 0, 0], [0, 3.56, 0], [0, 0, 3.48]], "born_charges_e": [{"site": "Ca", "mean": 2.49, "tensor": [[2.33, 0.01, 0], [-0.01, 2.33, 0], [0, 0, 2.82]]}, {"site": "La1", "mean": 4.07, "tensor": [[4.01, 0.02, 0], [-0.02, 4.01, 0], [0, 0, 4.2]]}, {"site": "La2", "mean": 4.1, "tensor": [[3.94, -0.21, 0.14], [-0.2, 4.26, -0.18], [0.13, -0.05, 4.09]]}, {"site": "Si", "mean": 3.09, "tensor": [[3.26, -0.05, -0.16], [-0.03, 3.18, 0.08], [-0.39, -0.01, 2.84]]}, {"site": "O1", "mean": -2.6, "tensor": [[-3.26, -0.06, 0], [0.06, -3.26, 0], [0, 0, -1.29]]}, {"site": "O2", "mean": -2.14, "tensor": [[-1.55, 0.07, 0.34], [0.04, -2.12, -0.23], [0.33, -0.19, -2.76]]}, {"site": "O3", "mean": -2.18, "tensor": [[-1.95, 0.17, -0.14], [0.16, -1.9, 0.28], [-0.07, 0.25, -2.67]]}, {"site": "O4", "mean": -2.11, "tensor": [[-2.26, 0.3, 0.13], [0.3, -2.43, 0.12], [0.14, 0.13, -1.64]]}, {"site": "O5", "mean": -2.09, "tensor": [[-2.18, -0.41, -0.11], [-0.41, -2.31, -0.16], [-0.17, -0.18, -1.77]]}], "infrared_active_frequencies_cm-1": [51, 98, 100, 109, 112, 123, 148, 166, 167, 181, 191, 202, 208, 211, 231, 236, 254, 255, 273, 279, 293, 368, 391, 399, 441, 445, 480, 501, 513, 519, 531, 541, 852, 853, 863, 869, 923, 929, 958, 963], "permittivity_that_each_adds": [3.25, 0.23, 0.35, 0.01, 0.43, 0.22, 0.52, 1.45, 0.05, 0.01, 3.03, 0.42, 0.59, 0.0, 0.54, 0.01, 0.65, 0.02, 0.34, 0.04, 0.01, 0.13, 0.3, 0.0, 0.0, 0.12, 0.18, 0.03, 0.06, 0.0, 0.17, 0.0, 0.01, 0.0, 0.2, 0.0, 0.31, 0.0, 0.02, 0.0], "other_optical_frequencies_cm-1": [70, 94, 101, 113, 114, 128, 129, 153, 167, 167, 180, 195, 208, 211, 216, 224, 236, 252, 255, 269, 281, 290, 299, 369, 371, 382, 409, 447, 478, 508, 513, 531, 554, 563, 853, 859, 872, 886, 913, 919, 940, 1014], "highest_polar_longitudinal_frequency_cm-1": 1002}, "measured": ["Measured on CaLa4(SiO4)3O (P63/m): refractive index 1.857 (single crystal, in the basal plane, Nd-doped laser crystal).", "Measured on CaLa4(SiO4)3O (P63/m): refractive index 1.823 (single crystal, along c, Nd-doped laser crystal)."], "ground_state": {"method": "r²SCAN", "program": "dft", "energy_above_hull_meV_per_atom": 0, "magnetic_order": "none"}, "notes_on_the_results": {"notes": ["Of the 13.7 that the ions add to the mean permittivity, 3.25 comes from the vibration at 51 cm⁻¹ (kinetic energy 45% O, 33% La and 16% Ca), 3.03 from that at 191 cm⁻¹ (60% O, 17% La, 12% Ca and 11% Si) and 1.45 from that at 166 cm⁻¹ (49% O, 32% La and 14% Ca). The polar vibrations' mean frequency, weighted by what each adds and taken over inverse squares, is 94 cm⁻¹.", "The lowest optical vibration's kinetic energy is 45% O, 33% La and 16% Ca, and the highest one's 55% O and 44% Si."]}, "run_times": {"this_property": ["r²SCAN DFPT Γ-point phonons, permittivity and Born charges with their ground state (42 atoms, 36 k-points, further k-points of its own for the field's response): 3.3 min on 16 vCPUs (AMD EPYC)."]}}